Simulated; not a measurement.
{"fragment": "AlH(CH3)", "formula": "AlCH4", "covered_by": "N(CH3)2*, 6 in the cell, or 4.4 a nm²", "face": "γ-TiAl(110)", "about": "Part of a network of reactions for the thermal atomic layer deposition of TiAl on itself. The slab was cut from the crystal at rev-vdW-DF2's lattice (a = 2.808, c = 4.064 Å), and is 8.4 Å thick, with its lowest 57% of atoms held and Al outermost. Its indices are those of the usual four-atom cell, whose a is √2 times that one. In rev-vdW-DF2 it had the lowest surface energy, by only 1 to 3%, of 8 endings of 5 low-index faces that aren't polar, each in its smallest cell, at chemical potentials midway between those of the film's equilibria with its two neighbouring solids. In rev-vdW-DF2's tests of this slab with Cl, CO and an adatom, a finer k-mesh than the energies' moved an energy of adsorption by up to 0.02 eV (1.3%), a wider cell (where the site was the same) by 0.02 eV (1.4%), and more held layers by 0.09 eV (6.0%), where the percentages are of those energies' mean size. The film is taken to be this form of the crystal, though it may grow in another, or be amorphous. The clean slab has no moment in rev-vdW-DF2, but r²SCAN+rVV10 has a magnetic state that is 5 meV an atom lower, which isn't used.", "method": "Plane-wave PAW DFT in our DFT code. rev-vdW-DF2 made the structures and vibrations, from starts that learned potentials proposed, and r²SCAN+rVV10, optB88-vdW and RPBE are single points on those structures. optB88-vdW is close kin to rev-vdW-DF2, so their agreement shows little. RPBE has no dispersion, so it binds large fragments too weakly, to the slab and to each other. A star marks what is adsorbed. Energies are electronic, with no zero-point energy unless they say so. PET-MAD ran with D3 dispersion. The slab is Al48Ti36, with its lowest 48 atoms held, in a cell of 1.37 nm² by 25 Å, with a dipole correction. Its k-mesh is 2×2 shifted for structures and 3×3 for energies, which are extrapolated from a Gaussian smearing of 0.2 eV. Each energy had a search for lower electronic states. rev-vdW-DF2's also tested for a magnet, and the other methods have spin only where it found one. In a bond or a structure the slab's atoms are marked (s) and the layer's (l), and z is from the slab's highest atom under the layer alone. Atoms count as bonded within 1.22 times the sum of their covalent radii plus 0.1 Å, and hollows of different stacking aren't told apart. Wavenumbers are with the slab held still, so by the reduced mass the stretch of a bond to one of its atoms is too low, by up to about half where that atom is much the lighter. The layer is held still too, so the stretch of a heavy atom's bond to one of its light atoms can be several times too low. The layer's copies are spectators, and whatever the equation names is added to them. Every structure has that same count, which stay whole on the slab but are arranged anew, and its energy is taken against the layer alone, as its own search arranged it, which needn't be the lowest way. What is added can squeeze the spectators into the rest of a small cell, which can cost more than on a wide face at this coverage. Only a metal atom that is added, bare or in a complex, may bond to spectators, and not if one of its ligands is their like. Any other bond to one counts as another species, and so as another step. Whether such a layer would form, or last at a process's temperature, isn't tested here.", "the_layer_alone_in_rev-vdW-DF2": {"copies_by_their_bonds": {"N to 2 Al": 4, "N to 1 Al": 2}}, "known_errors": ["Against 9 binding energies of H, O and small molecules on Ru, Rh and Ir, derived from measurements, the mean absolute error was 0.33 eV (29% of the mean size) in rev-vdW-DF2, 0.49 (43%) in r²SCAN+rVV10, 0.33 (29%) in optB88-vdW and 0.29 (25%) in RPBE. In rev-vdW-DF2, all of them were too strong. RPBE's error is mostly that of NH₃ and two alkanes, which it binds too weakly or not at all. In rev-vdW-DF2, 7 differences between them of over 0.2 eV (0.61 on average) were 25% off, and 100% had the right sign. So rev-vdW-DF2 missed our pass mark (0.2 eV and 25%, with differences under 50% off and 85% right in sign). Trends between faces are barely tested. No measured case had a halogen, a precursor or a large ligand, or was on Mo or a compound.", "In all 26 whole reactions that were checked against tabulated enthalpies (of metal halides, carbonyls and RuO₄), all four methods put the way from the gaseous precursor to the film too far uphill, by a mean 1.6 to 1.9 eV a molecule (47% to 57% of the mean size). Their spread doesn't show this error, and how it's shared among the steps is unknown.", "That check is of clean faces. Among spectators only two values were checked, water's binding among O on Ru and CO's barrier to burning among O on Rh (with 0.44 of a layer, against the measured 0.5), and the mean absolute error was 0.18 eV (20% of the mean size) in rev-vdW-DF2, 0.33 (37%) in r²SCAN+rVV10, 0.18 (21%) in optB88-vdW and 0.27 (30%) in RPBE. These are too few for a pass.", "A lower arrangement may exist. A fragment that is no step's reactant has seldom had such a start.", "Of 161 random states and tops on covered faces, a search twice as long from another seed found one lower by over 0.1 eV for 29 (18%), by 1.12 eV at most, and only a higher one for 25. It found one for 1 of the 2 that had none.", "In 14 random cases with no spin in the narrower cells, VASP's r²SCAN+rVV10 gave the saddles' heights over their two ends within 0.008 eV of this program's on average (1.0% of their mean size), and 0.04 eV at worst."], "search": "The learned potential PET-MAD relaxed 68 starts, and then 32 changes to the lowest. Some were set aside, as a spectator broke up (10 starts); it broke up (5 starts); a spectator rose out of contact with the slab (1 start); one of the slab's atoms left its site (1 start). Another learned potential relaxed the lowest again. DFT relaxed 5 of the proposed structures.", "reaction": "Al(solid) + CH4(g) → AlH(CH3)*", "its_energy_eV": {"covered": {"rev-vdW-DF2": -0.59, "r²SCAN+rVV10": -0.73, "optB88-vdW": -0.71, "RPBE": 0.24, "range": "0.97 eV, 171% of their mean size (0.14 eV without RPBE)", "signs": "differ, but only by RPBE's"}, "clean": {"rev-vdW-DF2": -0.3, "r²SCAN+rVV10": -0.37, "optB88-vdW": -0.4, "RPBE": 0.02}}, "rise_from_the_clean_face_eV": {"rev-vdW-DF2": -0.29, "r²SCAN+rVV10": -0.35, "optB88-vdW": -0.31, "RPBE": 0.22, "range": "0.57 eV, 195% of their mean size (0.06 eV without RPBE)", "signs": "differ, but only by RPBE's"}, "in_rev-vdW-DF2": {"bonded": "Al to 2 Al and 2 Ti; H to 1 Ti; Al to a spectator's N", "bonded_on_the_clean_face": "Al to 4 Al and 1 Ti; H to 1 Al", "bonds_to_the_slab_Å": {"Al1–Al(s)": [2.65, 2.72], "Al1–Ti(s)": [2.77, 2.97], "H6–Ti(s)": [1.87]}, "own_bonds_Å": {"Al1–C2": 2.01, "C2–H3": 1.1, "C2–H4": 1.1, "C2–H5": 1.1, "Al1–H6": 1.88}, "bader_charge_e": -0.15, "bader_charges_e": {"Al1": 1.35, "C2": -0.69, "H3": -0.02, "H4": -0.01, "H5": -0.02, "H6": -0.76}, "work_function_eV": {"the_layer_alone": 3.45, "with_it": 3.45}, "wavenumbers_cm-1": "94 141 156 174 225 355 508 570 602 639 823 1167 1309 1390 1404 2902 2968 2988", "to_the_nearest_spectators_Å": ["Al1–N(l) 1.99", "H3–H(l) 2.50", "H3–H(l) 2.61"], "structure_Å": "Al1 0.00 0.00 1.03; C2 -1.18 0.09 2.65; H3 -2.21 -0.26 2.48; H4 -1.25 1.13 3.03; H5 -0.77 -0.53 3.47; H6 0.53 1.67 0.36; Ti(s) 0.10 -1.44 -1.57; Ti(s) 0.13 1.29 -1.42; Al(s) 2.47 -0.16 -0.10; Al(s) -2.20 -0.12 -0.44; N(l) 1.81 -0.22 1.82; H(l) -3.78 1.42 1.50; H(l) -4.58 -1.20 1.92"}, "run_times": ["a search for a fragment's layers with the learned potential PET-MAD (192 atoms): 5,707 s on 16 vCPUs (AMD EPYC).", "anneals by molecular dynamics, and relaxations with a learned potential, and not DFT (138 atoms): 104 s on one shared H100.", "relaxations with a learned potential, and not DFT, 2 runs (138 to 144 atoms): 2 s each on one shared H100.", "rev-vdW-DF2 relaxation of a slab in our DFT code, 10 runs (138 to 144 atoms): 100 to 420 s each on 16 vCPUs (AMD EPYC, Intel Xeon).", "rev-vdW-DF2 single point on a slab in our DFT code, with a search for lower electronic states, 4 runs (138 to 144 atoms): 29 to 531 s each on 16 vCPUs (AMD EPYC).", "a search for a fragment's poses with the learned potential PET-MAD (90 atoms): 249 s on 16 vCPUs (Intel Xeon).", "a search for a fragment's poses among spectators with the learned potential PET-MAD (144 atoms): 575 s on 16 vCPUs (AMD EPYC).", "r²SCAN+rVV10 single point on a slab in our DFT code, with a search for lower electronic states, 2 runs (138 to 144 atoms): 164 to 457 s each on 16 vCPUs (AMD EPYC, Intel Xeon).", "optB88-vdW single point on a slab in our DFT code, with a search for lower electronic states, 2 runs (138 to 144 atoms): 63 to 239 s each on 16 vCPUs (AMD EPYC, Intel Xeon).", "RPBE single point on a slab in our DFT code, with a search for lower electronic states, 2 runs (138 to 144 atoms): 42 to 144 s each on 16 vCPUs (AMD EPYC, Intel Xeon).", "rev-vdW-DF2 force constants of an adsorbate by finite differences in our DFT code (144 atoms): 650 s on 16 vCPUs (AMD EPYC)."]}